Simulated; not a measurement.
{"formula": "BiIn2GaS6", "space_group": "P2_1/m", "property": "point defect", "of": {"defect": "Bi vacancy"}, "method": {"name": "r²SCAN+rVV10 supercell at one k-point, searched from several starting structures in PBEsol, corrected for its size, and set against HSE06's band edges", "program": "VASP 6.6.1, with our DFT code for the band edges and the permittivity, and pydefect 0.10.1 for the correction", "known_error": "This sort of defect wasn't checked systematically, but donors' levels deeper than 0.1 eV were 0.4 eV from measured ones on average, and anion vacancies' 0.6 eV; formation energies were 0.5 eV off for Schottky and Frenkel pairs, nearly all in halides, and a like calculation of neutral oxygen vacancies was 0.8 eV off."}, "notes": ["Charges from +3 to −3 were calculated, in a supercell of 60 atoms whose images lie 11.2 Å apart. There, at one mean-value k-point, away from Γ, VASP relaxed 56 defect structures with PBEsol, and then, with r²SCAN+rVV10, the best at each charge that the defect held. A relaxation stops, often at its first step in the second functional, once it is predicted to gain under 4 meV more in the first or 8 meV in the second, and that gain is counted. One that runs out of steps may have up to 50 meV left. The size correction (after Kumagai and Oba) uses a static permittivity of 13 to 25 by axis.", "The remaining notes are on the crystal's structure and ground state.", "Without spin–orbit coupling, the gap in r²SCAN+rVV10 of a compound of Pb, Bi or Po can be far wider than the real one, as it is in PbTe and Bi₂Te₃.", "With spin–orbit coupling a gap in r²SCAN+rVV10 is usually too narrow, so it needn't be nearer the real one than the gap without."], "caution": "Some of these results are doubtful; see the notes after them.", "structure": {"cell": {"a": 11.186, "b": 3.8, "c": 12.283, "beta": 116.81}, "sites": [["Bi", "2e", 0.0936, 0.25, 0.388], ["In", "2e", 0.2401, 0.25, 0.7764], ["In", "2e", 0.4498, 0.25, 0.3563], ["Ga", "2e", 0.6666, 0.25, 0.9058], ["S", "2e", 0.0109, 0.25, 0.7803], ["S", "2e", 0.2381, 0.25, 0.1309], ["S", "2e", 0.4584, 0.25, 0.7336], ["S", "2e", 0.6418, 0.25, 0.0769], ["S", "2e", 0.656, 0.25, 0.5688], ["S", "2e", 0.8593, 0.25, 0.396]], "relaxed_in": "r²SCAN+rVV10", "starting_structure": "a calculated one from the Materials Project"}, "values": {"host_band_gap_eV": 2.72, "stable_charges": [3, 2, 1, -1, -3], "transition_levels": [{"charges": "+3/+2", "above_valence_band_eV": 0.23, "below_conduction_band_eV": 2.48}, {"charges": "+2/+1", "above_valence_band_eV": 0.39, "below_conduction_band_eV": 2.33}, {"charges": "+1/-1", "above_valence_band_eV": 1.43, "below_conduction_band_eV": 1.29}, {"charges": "-1/-3", "above_valence_band_eV": 1.44, "below_conduction_band_eV": 1.28}], "formation_energy_with_fermi_level_at_valence_band_top_eV": {"+3": -0.38, "+2": -0.15, "+1": 0.24, "-1": 3.11, "-2": 4.83, "-3": 5.99}, "formation_energy_with_fermi_level_in_mid_gap_eV": 1.6, "growth_for_these_energies": {"favours_the_defect": "most", "chemical_potentials_from_elements_at_0_K_eV": {"Bi": -1.22}, "in_equilibrium_with": ["elemental S", "solid InGaS₃ from the Materials Project", "solid In₂S₃ from the Materials Project"]}, "opposite_growth": {"chemical_potentials_from_elements_at_0_K_eV": {"Bi": -0.01}, "in_equilibrium_with": ["solid In₂S₃ from the Materials Project", "solid BiGa₂S₄ from the Materials Project", "solid Bi₃In₄S₁₀ from the Materials Project"], "adds_to_formation_energy_eV": 1.2}, "unpaired_electrons": {"+3": 0, "+2": 1, "+1": 0, "-1": 0, "-3": 0}, "capture_of_a_carrier": {"charge_before": -2, "captures": "electron", "zero_phonon_line_eV": 1.57, "relaxation_energy_eV": 0.79, "mean_phonon_energy_meV": 23, "huang_rhys_factor": 33.8, "classical_barrier_to_nonradiative_capture_eV": 0.19, "emission_peak_if_radiative_eV": 0.78, "emission_width_at_300_K_eV": 0.49}}, "ground_state": {"method": "r²SCAN+rVV10", "program": "our DFT code", "energy_above_hull_meV_per_atom": 0, "magnetic_order": "none"}, "notes_on_the_results": {"notes": ["Aligned by the mean electrostatic potential, HSE06's valence-band top lies 0.33 eV below r²SCAN+rVV10's, and its conduction-band bottom 0.17 eV above r²SCAN+rVV10's, whose gap is 2.22 eV with the supercell's settings. These values leave out spin–orbit coupling, which narrows the ground state's gap by 0.31 eV. Unless it is said below, a deep level stays put while those edges move, so its depth changes by that edge's shift.", "The level (+1/−1) takes more than one electron at once (negative U), and there the charge 0 lies 0.34 eV higher with its electron self-trapped (and its self-interaction taken out). The level (−1/−3) takes more than one electron at once (negative U), and there the charge −2 lies 0.29 eV higher.", "At a charge of −3, its 7 nearest S (at first 2.66 to 3.22 Å away) move about 0.05 Å outwards. At a charge of −1, one S atom nearby moves 1.2 Å towards the site, and then has 1 S at 2.12 Å. At a charge of +1, one S atom nearby moves 2.3 Å, into the empty site, and then has 2 S at 2.08 Å. At a charge of +2, with one unpaired electron and 51% of the atoms' spin on two S, one S atom nearby moves 2.6 Å, into the empty site, and then has 2 S at 2.02 to 2.05 Å. At a charge of +3, one S atom nearby moves 3.2 Å, into the empty site, and then has 3 S at 2.05 to 2.20 Å.", "At a charge of −2 the defect can capture an electron from the conduction-band bottom, which frees 1.57 eV. The atoms then move, by 6.3 amu^½ Å in mass-weighted distance, and give 0.79 eV to phonons, so the emission peaks at 0.78 eV. Of that relaxation, 0.15 eV is the correction for the cell's size, mostly for the ions' polarisation beyond it. The motion and its forces are only those within the cell. By the forces that set off that motion, the phonons' mean energy is 23 meV, and so the Huang–Rhys factor is 34. That makes the band 0.32 eV wide at half its height in the cold, and 0.49 eV at 300 K. The two states' parabolas cross 0.19 eV up, which is the classical barrier to capture without light. Any error in HSE06's gap passes into these energies. This capture is at the level (−2/−3), 1.15 eV above the valence-band top and 1.57 eV below the conduction-band bottom. That isn't among the levels above, since the state at a charge of −2 misses being stable by 0.29 eV where it comes nearest. In that state, with one unpaired electron and 82% of the atoms' spin on two S, its 7 nearest S (at first 2.66 to 3.22 Å away) move by up to 0.3 Å outwards and 0.5 Å inwards. Stiff modes rule the phonons' mean energy, so the Huang–Rhys factor is a lower bound. In our tests in GaN, this method's emission peaks were 0.15 to 0.9 eV too low.", "At a charge of −1 or above, the vacancy's holes can bond the anions around it in many ways. So further starting structures brought those anions together, or moved one towards the empty site. The most promising new structures, if any, were also relaxed in r²SCAN+rVV10, and count where it finds them clearly lower. A still lower one isn't ruled out. That near the valence-band top, and at so high a charge, (+3/+2) may not lie in the gap at all, given the error of the correction for the cell's size.", "With the Fermi level at the valence-band top, the formation energy is 2.01 eV at a charge of 0. By these runs that charge is never stable.", "With the Fermi level less than 0.13 eV above the valence-band top, or less than 0.72 eV below the conduction-band bottom, its energy is below zero, so it would form until it had pushed the Fermi level back.", "The size correction reaches 1.5 eV, so the energy at a charge of −3 is less sure. The level (+3/+2) lies inside r²SCAN's own valence band, and would leave the gap if it moved with that edge to HSE06's. The charge +2 is stable by only 0.08 eV, which is within this method's error, so it may not be stable at all. At a charge of +3 it has in effect become S on Bi's site beside a vacancy of S. No barrier to that change was calculated, so a plain vacancy may persist, with other levels. Only the nearest neighbours are listed, so longer bonds may be left out. In such a compound of Bi, HSE06's gap may be too wide as well as too narrow, and the levels' depths err with it. The edges' error also passes into the formation energies of charged states, and of those with a shallow or localised carrier."]}, "run_times": {"this_property": ["Our DFT code, r²SCAN single point, 2 runs (20 atoms): 8 s (24 k-points) and 22 s (84 k-points) on 4 vCPUs (AMD EPYC 9R45).", "Our DFT code, r²SCAN single point with band energies, 5 runs (20 atoms): from 17 s (24 k-points, bands at 45 k-points) to 27 s (24 k-points, bands at 57 k-points) on 4 vCPUs, summing to 1.8 min.", "Our DFT code, HSE06 single point with band energies (20 atoms, 20 k-points, bands at 5 k-points): 2.4 min on 32 vCPUs (AMD EPYC).", "Our DFT code, r²SCAN DFPT Γ-point phonons, permittivity and Born charges with their ground state (20 atoms, 40 k-points, further k-points of its own for the field's response): 2.2 min on 16 vCPUs (Intel Xeon).", "pydefect, finite-size charge corrections, 64 runs: 2 to 4 s each on 4 vCPUs, summing to 3.0 min.", "Its runs, timed or not, include those on the perfect crystal, and any on an element, but not those behind its hull of competing phases."]}}